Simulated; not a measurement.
{"formula": "Ti2TaIn", "space_group": "P4/mmm", "property": "optical response and colour of a metal", "method": {"name": "r²SCAN", "program": "dft", "known_error": "In our tests on 21 metals, its reflectance near 633 nm missed the measured one by 4 percentage points in the median, but by 19 to 28 in copper, TiN and AuAl₂, and in an earlier test by 38 in VN."}, "notes": ["The spectrum is that of independent particles, without local fields or spin–orbit coupling. The free electrons' damping isn't calculated, but taken as 0.1 eV. The transitions between bands are smeared by 0.1 eV, and their lifetimes, which would smooth peaks and dips, are left out.", "A reflectance is a flat surface's at normal incidence, and the colour is that of its mirror reflection in daylight. They and ε are means over polarisations. The film is free-standing and has that mean ε, and the sunlight is AM1.5G. The sphere is far smaller than the wavelength, and a value for a range is a mean over photon energy. The dip is the lowest clear local minimum from 390 to 750 nm, and its place is only rough.", "These are the figures of the magnetic order that is given, and can change much with that order. The plasma energy and colour can be far off if the moments are false.", "The lowest plasmon is taken as the first energy at which ε₁ rises through zero with an ε₂ under 2, or under 5 if that zero is sharp. The strongest peak of energy loss can lie far higher. Over 8 eV ε₁ often grazes zero, so the plasmon can be many eV wide, and another zero could have counted. Its energy hasn't been tested against measurement."], "caution": "The crystal's structure or ground state is in some doubt; see the notes after the results.", "structure": {"cell": {"a": 3.346, "c": 6.571}, "sites": [["Ti", "2g", 0, 0, 0.2301], ["Ta", "1c", 0.5, 0.5, 0], ["In", "1d", 0.5, 0.5, 0.5]], "relaxed_in": "r²SCAN", "starting_structure": "a calculated one from the Open Quantum Materials Database"}, "values": {"unscreened_plasma_energy_of_free_electrons_eV": 3.31, "least_unscreened_plasma_energy_over_polarisations_eV": 1.97, "polarisation_of_plasmon_and_onset": "across c", "lowest_plasmon_eV": 17.22, "interband_onset_eV": null, "reflectance_percent": {"450 nm": 48, "550 nm": 52, "633 nm": 52, "650 nm": 52}, "permittivity_at_633_nm": {"ε1": 6.6, "ε2": 22}, "dip_in_reflectance": {"wavelength_nm": 410, "reflectance_percent": 46}, "interband_ε2": {"0.5 eV": 47, "0.75 eV": 49, "1 eV": 28, "1.25 eV": 21, "1.5 eV": 23, "2 eV": 21, "3 eV": 14, "5 eV": 12}, "colour_CIELAB": {"L*": 77, "a*": -3, "b*": 3, "C*": 4}, "sunlight_absorbed_by_an_opaque_piece_percent": 46, "daylight_through_a_10_nm_film_percent": 20, "width_of_hyperbolic_range_eV": 0.0, "absorption_of_a_small_sphere_in_water_um2_per_um3": {"400 to 700 nm": 13, "700 to 1350 nm": 5.1}, "mean_interband_ε2_from_800_to_2500_nm": 33}, "ground_state": {"method": "r²SCAN", "program": "dft", "energy_above_hull_meV_per_atom": 0, "magnetic_order": "antiferromagnetic"}, "notes_on_the_results": {"notes": ["The free electrons' plasma energy is 3.31 eV (3.8 across c and 2.0 along c). The plasmon is given for light polarised across c, where the crystal conducts best. That polarisation's ε₁ first rises through zero at 0.51 eV, but with an ε₂ of 52 that is too damped to count as a plasmon. The lowest zero that is sharp, or has little loss, is the plasmon at 17.22 eV.", "Up to 8 eV, the mean ε₂ of the transitions between bands has a local peak of 53 at 0.6 eV. For light polarised across c, the ε₂ of the transitions between bands is already over 1 at 0.3 eV, the lowest energy that is looked at, so no onset is given. A clear window, in which it stays under 1 just above the plasmon, is looked for only where the plasmon lies under 5 eV.", "The absorption of a small sphere of it in water has no strong, clear peak between 0.5 and 5 eV, but rises to 43 μm² per μm³ by 5 eV. The sphere's plasmon needs ε₁ near −3.5 and a small ε₂.", "From 0.71 eV to 1.31 eV, ε₁ is negative for one polarisation and positive for another, and that is the widest of several such stretches. But to count as hyperbolic it has to be larger in size than ε₂ in both, and no such range is 0.05 eV wide. Within that stretch it comes nearest at 0.96 eV, where ε is −12 + 36i across c and 11 + 23i along c.", "The remaining notes are on the crystal's structure and ground state.", "Only some starts reach its moments, and DFT often gives such a metal moments that the real one lacks, so this one's may not be real."]}, "run_times": {"this_property": ["r²SCAN single point with independent-particle optics (8 atoms, 1,568 k-points, 74 empty bands, spin-polarised): 24 min on 16 vCPUs (AMD EPYC)."]}}